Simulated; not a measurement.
{"formula": "YPS", "space_group": "Pnma", "property": "quasiparticle band gap", "method": {"name": "G₀W₀ from r²SCAN, without phonons or spin–orbit coupling, but for the values that name the coupling", "program": "dft", "known_error": "In our tests on 44 semiconductors without heavy atoms, none an oxide, G₀W₀ from r²SCAN missed the measured band gap by 0.15 eV on average, and was more often too wide."}, "notes": ["For the gap with spin–orbit coupling, each band edge is moved as the coupling moves it in r²SCAN.", "The DFT code gives the quasiparticle levels, and our own scripts extrapolate them in plane waves and k-points and interpolate them onto a denser mesh of k-points.", "Coordinates of k are in the reciprocal axes of the conventional cell."], "caution": "Some of these results are doubtful; see the notes after them.", "structure": {"cell": {"a": 5.378, "b": 5.335, "c": 16.744}, "sites": [["Y", "4c", 0.0124, 0.25, 0.147], ["Y", "4c", 0.4855, 0.25, 0.8619], ["P", "8d", 0.2043, 0.5386, 0.9972], ["S", "4c", 0.0089, 0.25, 0.3162], ["S", "4c", 0.4867, 0.25, 0.6888]], "relaxed_in": "r²SCAN", "starting_structure": "a calculated one from the Materials Project"}, "values": {"band_gap_eV": 0.95, "gap_type": "indirect, but nearly direct", "valence_top_at": "near k = (0.3, 0.01, 0.03)", "conduction_bottom_at": "zone-boundary point k = (0.5, 0, 0)", "least_direct_gap_eV": 1.0, "least_direct_gap_at": "zone-boundary point k = (0.5, 0, 0)", "numerical_error_eV": 0.07, "quasiparticle_weight_at_valence_top": 0.77, "quasiparticle_weight_at_conduction_bottom": 0.77, "gap_between_the_same_states_in_r²SCAN_eV": 0.52, "gap_between_the_same_states_with_bare_exchange_eV": 5.0, "band_gap_with_spin_orbit_eV": 0.95, "least_direct_gap_with_spin_orbit_eV": 1.0}, "ground_state": {"method": "r²SCAN", "program": "dft", "energy_above_hull_meV_per_atom": 0, "band_gap_eV": 0.52, "magnetic_order": "none"}, "notes_on_the_results": {"notes": ["Those differ slightly, which adds to the error of any difference between the runs, and can by itself fail a check.", "At their nearest, the two edges' k-points lie 0.23 Å⁻¹ apart.", "Other k-points, in another valley or along a flat band, lie so near an edge in energy that whether the gap is direct is too close to tell. Taken at face value, the valence band is 0.04 eV lower at the zone-boundary point k = (0.5, 0, 0.5) than at a point near k = (0.3, 0.01, 0.03).", "On 30 k-points, with the screening and the empty bands cut off at 100 eV, G₀W₀'s gap is an unconverged 0.95 eV. Extrapolating the mesh, from 18 and 30 points, changes that by −0.02 eV. Extrapolating the basis, by runs with harder PAW files and cutoffs of up to 260 eV on a coarser mesh, and by a remainder that is fitted to higher cutoffs in small cells, changes it by +0.02 eV. An edge lies between the mesh's points, where the correction is interpolated. The numerical error is about ±0.07 eV, mostly from the basis.", "Spin–orbit coupling changes r²SCAN's gap by under 0.02 eV."]}, "run_times": {"this_property": ["G₀W₀@r²SCAN quasiparticle energies with their ground state (24 atoms, 18 k-points, 1,179 bands, 100 eV screening cutoff): 35 s on 16 vCPUs (AMD EPYC).", "G₀W₀@r²SCAN quasiparticle energies with their ground state (24 atoms, 30 k-points, 1,179 bands, 100 eV screening cutoff): 49 s on 60 vCPUs (Intel Xeon).", "G₀W₀@r²SCAN quasiparticle energies with their ground state (24 atoms, 2 k-points, 1,179 bands, 100 eV screening cutoff): 27 s on 4 vCPUs (AMD EPYC).", "G₀W₀@r²SCAN quasiparticle energies with their ground state (24 atoms, 2 k-points, 1,262 bands, 105 eV screening cutoff): 22 min on 4 vCPUs (AMD EPYC).", "G₀W₀@r²SCAN quasiparticle energies with their ground state (24 atoms, 2 k-points, 2,400 bands, 165 eV screening cutoff): 5.9 min on 16 vCPUs (AMD EPYC).", "G₀W₀@r²SCAN quasiparticle energies with their ground state (24 atoms, 2 k-points, 4,662 bands, 260 eV screening cutoff): 15 min on 60 vCPUs (Intel Xeon).", "r²SCAN single point with band energies (24 atoms, 50 k-points, bands at 15 k-points): 11 s on 16 vCPUs (AMD EPYC).", "r²SCAN single point with band energies (24 atoms, 50 k-points, bands at 2 k-points): 19 s on 4 vCPUs (AMD EPYC).", "r²SCAN+SOC single point with band energies (24 atoms, 32 k-points, with a search for the band edges over many further k-points): 22 s on 16 vCPUs (AMD EPYC).", "Together these used 19 vCPU-hours."]}}